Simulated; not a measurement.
{"formula": "C6H2Cl3NO2", "space_group": "P-1", "property": "band gap", "method": {"name": "HSE06, without phonons or spin–orbit coupling, but for the values that name the coupling", "program": "dft", "known_error": ""}, "notes": ["Coordinates of k are in the reciprocal axes of the conventional cell."], "structure": {"cell": {"a": 7.329, "b": 7.666, "c": 14.233, "alpha": 84.88, "beta": 78.54, "gamma": 82.37}, "sites": [["C", "2i", 0.0286, 0.2492, 0.4891], ["C", "2i", 0.0709, 0.5305, 0.6613], ["C", "2i", 0.1146, 0.3984, 0.3319], ["C", "2i", 0.1636, 0.2889, 0.4081], ["C", "2i", 0.1585, 0.6776, 0.5079], ["C", "2i", 0.209, 0.5664, 0.5829], ["C", "2i", 0.2029, 0.0606, 0.9405], ["C", "2i", 0.2213, 0.1027, 0.0306], ["C", "2i", 0.2551, 0.8874, 0.9165], ["C", "2i", 0.291, 0.9745, 0.0954], ["C", "2i", 0.326, 0.7567, 0.9777], ["C", "2i", 0.3447, 0.8016, 0.067], ["H", "2i", 0.1494, 0.1599, 0.8906], ["H", "2i", 0.2185, 0.4301, 0.2696], ["H", "2i", 0.3522, 0.5077, 0.5806], ["H", "2i", 0.3666, 0.6236, 0.9558], ["O", "2i", 0.0033, 0.3842, 0.8105], ["O", "2i", 0.155, 0.9502, 0.7723], ["O", "2i", 0.2823, 0.33, 0.7262], ["O", "2i", 0.2992, 0.6901, 0.7985], ["N", "2i", 0.1233, 0.4066, 0.7383], ["N", "2i", 0.2353, 0.8393, 0.8221], ["Cl", "2i", 0.0898, 0.1158, 0.5831], ["Cl", "2i", 0.1552, 0.3161, 0.0631], ["Cl", "2i", 0.3129, 0.0271, 0.2061], ["Cl", "2i", 0.3285, 0.7225, 0.4101], ["Cl", "2i", 0.3947, 0.2051, 0.4027], ["Cl", "2i", 0.4429, 0.6442, 0.1414]], "relaxed_in": "r²SCAN+rVV10", "starting_structure": "a measured one from the Crystallography Open Database"}, "values": {"band_gap_eV": 3.48, "gap_type": "indirect, but nearly direct", "valence_top_at": "zone-boundary point k = (0, 0.5, 0)", "conduction_bottom_at": "Γ", "least_direct_gap_eV": 3.51, "least_direct_gap_at": "zone-boundary point k = (0, 0.5, 0)", "band_gap_with_spin_orbit_eV": 3.48}, "ground_state": {"method": "r²SCAN+rVV10", "program": "dft", "energy_above_hull_meV_per_atom": 405, "band_gap_eV": 2.65, "magnetic_order": "none"}, "notes_on_the_results": {"notes": ["Spin–orbit coupling doesn't change the gap in r²SCAN on this structure, and so is taken not to change HSE06's.", "The remaining notes are on the crystal's structure and ground state.", "Its volume ends 6% smaller than in the measured structure from which it began. The calculation leaves out thermal and zero-point expansion."]}, "run_times": {"this_property": ["HSE06 single point with band energies (56 atoms, 12 k-points, bands at 11 k-points): 61 s on 32 vCPUs (Intel Xeon).", "r²SCAN single point, 2 runs (56 atoms): 18 s (18 k-points) and 53 s (60 k-points) on 16 vCPUs (Intel Xeon).", "r²SCAN single point with band energies, 2 runs (56 atoms, 18 k-points): 58 s (bands at 96 k-points) and 80 s (bands at 85 k-points) on 16 vCPUs (Intel Xeon).", "r²SCAN+SOC single point with band energies (56 atoms, 18 k-points, with a search for the band edges over many further k-points): 84 s on 16 vCPUs (Intel Xeon).", "Together these used 1.8 vCPU-hours.", "Of these, the runs added for a study of the band edges with spin–orbit coupling (methods run: r²SCAN, r²SCAN+SOC) used 78 vCPU-minutes.", "A calculation may also rest on runs that weren't added for it."]}}